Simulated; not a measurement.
{"material": "amorphous In₅₆Sn₂₄Zn₂₀ oxide", "nominal_atomic_percent": {"In": 22.22, "O": 60.32, "Sn": 9.52, "Zn": 7.94}, "how_its_cells_were_made": "The learned potential PET-MAD-S 1.6 cooled 6 melts of about 99 atoms (starting temperature 3500 to 3900 K) at 76 to 240 K/ps, with its pressure corrected to DFT's, to 45% of their starting temperature, and then to 300 K in a few ps. VASP, in r²SCAN+rVV10 without spin, then relaxed each glass's atoms and volume at 0 K. Springs kept the hot anions from pairing. So fast a quench leaves more disorder than a real glass has, and the composition may really crystallise or unmix.", "cell": "Number 1 of 6. One cell's values scatter about the glass's.", "atoms_in_the_cell": {"In": 22, "O": 59, "Sn": 9, "Zn": 8}, "structure": {"method": "A learned potential's quench, last relaxed in r²SCAN+rVV10 by our DFT code.", "cubic_cell_side_angstrom": 10.729, "positions_angstrom": {"In": [[8.05, 1.88, 8.81], [3.67, 9.62, 8.28], [4.76, 1.64, 6.15], [7.29, 3.7, 6.04], [8.84, 7.86, 5.09], [4.56, 7.87, 5.27], [2.2, 2.48, 8.26], [4.64, 6.1, 0.52], [10.04, 7.56, 0.56], [7.78, 5.04, 0.25], [8.99, 2.65, 3.27], [1.93, 7.66, 3.47], [2.5, 8.31, 0.25], [0.03, 2.87, 0.31], [6.14, 1.76, 0.98], [3.11, 2.42, 0.69], [0.42, 0.05, 9.22], [6.11, 6.87, 8.03], [7.19, 10.33, 3.45], [9.84, 0.18, 6.14], [5.4, 3.66, 9.02], [5.23, 4.04, 3.45]], "O": [[8.9, 2.08, 5.57], [0.98, 8.81, 1.79], [5.56, 10.45, 1.97], [5.45, 8.83, 7.09], [1.05, 6.53, 0.14], [9.32, 4.01, 1.52], [3.17, 1.27, 4.75], [7.66, 1.35, 2.36], [6.38, 2.42, 7.57], [5.99, 5.55, 9.71], [3.1, 4.14, 3.96], [8.43, 6.72, 1.54], [2.43, 6.44, 5.26], [9.66, 1.33, 10.01], [0.45, 1.41, 7.32], [9.9, 5.02, 5.96], [5.87, 0.37, 4.99], [1.79, 3.59, 6.39], [2.19, 0.78, 2.37], [0.68, 6.34, 7.91], [0.64, 6.0, 3.04], [9.08, 6.17, 9.74], [5.05, 3.64, 5.64], [8.36, 9.85, 5.22], [7.2, 3.12, 10.31], [4.21, 9.55, 10.3], [8.27, 6.19, 4.09], [5.86, 7.7, 1.26], [8.53, 7.51, 7.21], [6.93, 8.34, 9.42], [9.13, 9.69, 2.41], [3.21, 4.59, 0.15], [0.9, 3.92, 9.36], [1.79, 9.29, 9.31], [3.37, 9.12, 3.99], [9.28, 3.48, 7.93], [4.63, 6.31, 6.7], [7.27, 3.65, 4.0], [1.55, 3.37, 1.78], [3.53, 0.93, 7.64], [10.4, 9.48, 7.61], [3.14, 6.98, 1.81], [3.51, 4.25, 8.12], [4.69, 2.07, 10.17], [2.67, 8.95, 6.6], [0.19, 3.02, 4.25], [6.57, 8.39, 4.12], [7.15, 0.22, 10.51], [0.2, 7.89, 5.08], [5.14, 6.14, 3.97], [10.28, 1.42, 1.9], [0.56, 0.04, 4.6], [7.36, 5.25, 7.39], [4.57, 2.38, 2.29], [1.69, 1.52, 10.12], [6.16, 5.06, 1.74], [8.06, 0.02, 7.75], [9.65, 9.32, 10.27], [3.48, 6.98, 9.52]], "Sn": [[8.63, 8.99, 8.58], [10.54, 3.11, 6.3], [9.37, 5.59, 7.87], [2.04, 5.56, 9.31], [6.02, 9.37, 0.25], [6.71, 6.78, 2.89], [0.31, 10.49, 2.65], [3.43, 4.85, 5.98], [2.01, 2.51, 3.61]], "Zn": [[0.58, 5.89, 5.06], [9.55, 5.55, 2.76], [4.0, 0.12, 3.11], [8.83, 0.27, 0.87], [2.32, 10.33, 5.36], [6.73, 10.11, 6.41], [1.9, 5.32, 1.67], [1.01, 8.05, 6.99]]}}, "density": {"method": "The volume that VASP's r²SCAN+rVV10 gave after the learned potential's quench.", "known_error": "It was 4% from the measured density (root mean square) in 45 oxide glasses and dense films.", "g_per_cm3": 6.81}, "thermal_conductivity": {"method": "Calculated by the harmonic theory of Allen and Feldman, in r²SCAN+rVV10 without spin, by our plane-wave PAW DFT code. That relaxed the cell's atoms again at its volume, to 0.003 eV/Å, and found its force constants by perturbation theory, at 500 eV and Γ. They were interpolated to 4×4×4 wavevectors, with the long-ranged forces of the Born charges. A mode's diffusivity sums its couplings to the others by the heat flux, and we gave that sum's delta function a Gaussian's standard deviation of 1 meV, which is four spacings of the lower half of the modes. The modes have Bose–Einstein statistics, and the structure is frozen at every temperature. Anharmonicity, the long free paths of sound waves, any electrons' heat and a film's interfaces are left out.", "known_error": "It usually reads low, and it failed its check on films. For about 55 bulk oxide glasses at room temperature, it gave a median 0.8 of the measured value, and 0.65 to 1.1 for eight in ten. About a quarter of those were measured as diffusivities, which we multiplied by our own heat capacities. For 19 oxide and nitride films the median was 0.8 too, but that range was 0.5 to 1.6, and it predicted the changes between one laboratory's films no better than assuming none. In–Zn and In–Ga–Zn oxides read 0.45 to 0.75, and no oxide of Hf or Zr could be checked. Other temperatures are nearly unchecked, and the cold values can be much lower still, as Si₃N₄'s was at 100 K.", "at_300_k_w_per_m_k": 0.85, "along_x_y_and_z_at_300_k_w_per_m_k": [0.879, 0.82, 0.851], "by_temperature_w_per_m_k": {"100 K": 0.465, "150 K": 0.62, "200 K": 0.728, "250 K": 0.8, "300 K": 0.85, "400 K": 0.91, "500 K": 0.941, "600 K": 0.96}}, "dielectric_response": {"method": "Perturbation theory in r²SCAN+rVV10 by our DFT code, on a shifted 2×2×2 mesh, with the ions' part from the harmonic modes at Γ. One soft mode can dominate that part in a cell.", "known_error": "These weren't themselves checked against measurements. In 356 oxide cells both constants were a median 2% above those of a method in VASP, whose static constant erred by about 25% against measured oxides. That one was 1.6 to 1.8 times too high for five of nine films with much La or Zr, and only 0.4 to 0.6 of the four highest measured constants, those of Nb₂O₅, SrTa₂O₆, LaLuO₃ and a bismuth borate.", "electronic_dielectric_constant": 4.57, "static_dielectric_constant": 15.8, "mean_born_charges_e": {"In": 3.33, "O": -2.15, "Sn": 4.0, "Zn": 2.16}}, "notes_on_the_results": {"remarks": ["1 of the 6 melts showed Bragg peaks at first, and ended amorphous only when cooled again, faster."]}, "run_times": ["r²SCAN+rVV10 relaxation, perturbation theory with a field and Allen–Feldman sums in our DFT code (98 atoms): 612 s on 16 vCPUs (AMD EPYC)."]}